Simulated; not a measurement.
{"material": "amorphous Ge₃₉As₂₆Te₃₅", "family": "selector and phase-change alloys", "design": {"base": "Ge", "second": "Te", "second_percent": 35, "third": "As", "third_percent": 26, "fourth": null, "fourth_percent": 0}, "nominal_atomic_percent": {"As": 26.0, "Ge": 39.0, "Te": 35.0}, "method": "One cell of this glass, which learned potentials quenched from the melt and DFT then relaxed. One cell's values scatter about the glass's. The melts were cooled under a load, which was chosen to bring six trial glasses near their measured densities. So fast a quench leaves more disorder than a real glass has, and the composition may really crystallise or unmix. VASP then calculated the cells in r²SCAN+rVV10 at one k-point, without spin. A cell counts as relaxed if no force is over 0.15 eV/Å. A learned potential proposes how the ions follow a strain or a field, and directions in which it slides are pinned. That can leave one cell's modulus a fifth too high. The moduli are Voigt's averages, an upper bound. Neighbours are counted within 0.4 Å of the sum of their covalent radii but not across four-membered rings, and their means are over the atoms. The mean bond length averages each kind of bond's median. The formation energy is from the elements' crystals and molecules, whose runs had their own cutoff and k-meshes, with no correction. The electrons' responses are plain r²SCAN's. The spectrum is of independent electrons on a finer mesh, with the empty bands raised by HSE06's shift. Tauc's line is fitted where α is 100,000 to 400,000 per cm. The index is at 1550 nm, from that spectrum alone. The index leaves out the defects' absorption, below the Tauc gap or under 0.25 eV in r²SCAN. A nearly gapless cell's index can be a fifth from the others'.", "check_against_measurements": {"summary": "Against measurements on chalcogenide films and glasses, this method's mean error, and its root-mean-square error in a change, were: density 3% low and 4% (32 cases, and 1 with no value); Young's modulus 14% low and 20% (32 cases); index 7% high and 11% (18 cases); dielectric constant κ 4% high and 24% (8 cases, and 2 with no value); Tauc gap 22% low and 29% (27 cases). Over amorphous materials of all sorts, they were 1% high and 2% for 50 bond lengths, and 1% high and 13% for 53 coordination numbers. Between like materials the Tauc gap did no better than predicting no change. There were too few cases to judge dielectric constant κ. No formation energy or thermal conductivity was compared.", "properties": {"density": {"bar": "met", "least_change_taken_as_resolved": "10%"}, "Young's modulus": {"bar": "missed, with an error in a change of 20%, against a bar of 13% and 44% for predicting no change", "least_change_taken_as_resolved": "22%"}, "refractive index": {"bar": "missed, with an error in a change of 11%, against a bar of 3.5% and 22% for predicting no change", "least_change_taken_as_resolved": "13%"}, "mean bond length": {"bar": "missed, with an error in a change of 2.7% among films, against a bar of 2% and 22% for predicting no change", "least_change_taken_as_resolved": "4%"}, "mean coordination number": {"bar": "missed, with an error in a change of 13% (15% among films), against a bar of 10% and 69% for predicting no change", "least_change_taken_as_resolved": "17%"}}, "failed": {"Tauc gap, between like materials": "an error in a change of 29%, against a bar of 9% and 24% for predicting no change"}}, "doubts": ["Its gap in r²SCAN is under 0.25 eV on the spectrum's finer mesh, and defect levels often inflate such a cell's ε∞, which here is 14.1."], "atoms_in_the_cell": {"As": 26, "Ge": 39, "Te": 35}, "density_g_per_cm3": 5.122, "youngs_modulus_gpa": 30.039, "mean_coordination": 3.02, "mean_bond_length_angstrom": 2.561, "formation_energy_ev_per_atom": 0.06, "static_dielectric_constant": 19.589, "refractive_index": 4.017, "tauc_gap_ev": 0.667, "bulk_modulus_gpa": 21.819, "shear_modulus_gpa": 11.821, "electronic_dielectric_constant": 14.089, "hse06_gap_between_levels_at_gamma_ev": 0.538, "failures": [], "structure_from_the_learned_potential": {"cubic_cell_side_angstrom": 14.475, "positions_angstrom": {"As": [[10.683, 4.626, 14.246], [4.578, 5.129, 4.707], [1.516, 0.532, 10.178], [8.595, 1.643, 7.407], [0.481, 5.946, 11.397], [7.515, 2.493, 2.263], [8.209, 1.801, 14.413], [5.261, 3.078, 12.745], [1.425, 1.288, 6.488], [3.157, 2.818, 7.507], [3.577, 12.251, 5.284], [0.955, 13.938, 8.069], [2.551, 6.492, 4.341], [0.308, 10.222, 0.811], [11.102, 13.408, 0.97], [13.175, 12.442, 4.011], [4.824, 13.774, 0.595], [4.682, 3.984, 0.48], [1.574, 2.986, 13.292], [3.594, 1.693, 9.672], [1.272, 4.347, 8.31], [6.724, 9.858, 8.542], [10.663, 2.177, 0.145], [2.557, 5.482, 10.129], [10.995, 10.947, 0.8], [9.391, 11.529, 11.364]], "Ge": [[9.211, 0.705, 9.575], [3.854, 6.124, 14.186], [5.886, 6.347, 2.942], [0.568, 13.718, 3.042], [7.918, 13.085, 12.616], [12.889, 10.569, 2.386], [8.421, 3.968, 8.169], [5.748, 12.268, 13.32], [12.234, 10.382, 10.194], [9.943, 2.798, 2.405], [1.162, 4.745, 3.212], [9.282, 12.775, 9.258], [1.748, 6.476, 6.707], [12.862, 9.305, 5.931], [1.516, 5.45, 13.601], [5.493, 6.377, 6.64], [13.431, 1.866, 5.066], [11.09, 1.915, 10.62], [12.934, 10.768, 13.725], [14.077, 7.694, 7.426], [3.174, 3.43, 11.435], [5.375, 14.01, 9.16], [7.05, 8.718, 12.705], [7.779, 7.185, 6.045], [6.922, 4.762, 11.735], [2.077, 2.737, 1.879], [8.731, 13.912, 0.356], [8.301, 5.203, 13.839], [8.006, 9.637, 10.623], [1.417, 12.381, 1.143], [10.954, 13.355, 3.433], [2.359, 14.33, 4.688], [6.884, 4.695, 1.348], [14.243, 11.396, 6.105], [0.483, 8.376, 11.498], [8.756, 8.899, 7.514], [10.586, 10.258, 6.417], [0.039, 2.495, 9.788], [1.855, 12.017, 11.518]], "Te": [[7.196, 0.724, 11.165], [11.48, 12.235, 7.928], [3.145, 12.426, 7.888], [1.756, 10.454, 4.579], [10.535, 1.263, 4.485], [13.597, 2.703, 12.269], [7.013, 13.183, 2.164], [0.019, 6.024, 1.158], [12.523, 1.617, 8.364], [13.234, 12.45, 11.765], [9.875, 4.266, 10.331], [2.283, 9.616, 12.841], [3.733, 8.052, 7.576], [4.113, 7.8, 1.621], [9.28, 5.077, 5.956], [12.56, 8.446, 12.563], [4.706, 11.727, 11.064], [6.15, 1.09, 6.82], [12.801, 5.963, 8.737], [5.221, 6.937, 12.019], [7.172, 12.298, 7.731], [3.792, 11.791, 1.97], [9.41, 11.42, 4.32], [0.363, 9.67, 9.155], [14.075, 1.526, 2.316], [10.762, 5.235, 2.365], [6.016, 4.858, 8.724], [3.888, 1.472, 3.444], [12.641, 8.276, 3.583], [9.097, 7.658, 13.857], [1.95, 13.847, 13.566], [7.54, 8.231, 3.702], [6.821, 10.335, 0.196], [9.789, 7.932, 9.688], [13.698, 4.55, 5.011]]}}, "structure_relaxed_by_dft": {"cubic_cell_side_angstrom": 14.419, "positions_angstrom": {"As": [[10.628, 4.688, 14.208], [4.487, 5.12, 4.668], [1.535, 0.565, 10.116], [8.537, 1.611, 7.288], [0.463, 5.882, 11.362], [7.438, 2.531, 2.357], [8.132, 1.855, 0.029], [5.289, 3.063, 12.698], [1.42, 1.285, 6.441], [3.146, 2.862, 7.474], [3.646, 12.22, 5.253], [0.932, 13.868, 8.009], [2.452, 6.474, 4.343], [0.365, 10.156, 0.83], [11.126, 13.404, 0.987], [13.165, 12.383, 4.056], [4.817, 13.775, 0.625], [4.667, 3.929, 0.487], [1.552, 2.91, 13.217], [3.633, 1.686, 9.595], [1.307, 4.305, 8.369], [6.682, 9.739, 8.454], [10.584, 2.221, 0.157], [2.59, 5.456, 10.16], [10.995, 10.95, 0.806], [9.338, 11.514, 11.317]], "Ge": [[9.17, 0.697, 9.452], [3.8, 6.067, 14.126], [5.764, 6.387, 2.911], [0.592, 13.658, 3.032], [7.961, 13.12, 12.591], [12.89, 10.56, 2.391], [8.329, 3.932, 8.083], [5.828, 12.256, 13.36], [12.216, 10.338, 10.138], [9.873, 2.82, 2.432], [1.096, 4.709, 3.18], [9.257, 12.71, 9.187], [1.629, 6.421, 6.704], [12.885, 9.277, 5.912], [1.468, 5.374, 13.558], [5.438, 6.373, 6.576], [13.399, 1.759, 4.998], [11.07, 1.91, 10.471], [12.939, 10.729, 13.671], [13.88, 7.585, 7.45], [3.209, 3.37, 11.41], [5.374, 13.945, 9.063], [6.961, 8.732, 12.745], [7.73, 7.174, 5.967], [6.927, 4.754, 11.666], [2.072, 2.77, 1.801], [8.737, 13.908, 0.404], [8.233, 5.187, 13.793], [7.863, 9.651, 10.634], [1.478, 12.305, 1.173], [10.956, 13.299, 3.446], [2.4, 14.296, 4.645], [6.831, 4.725, 1.368], [14.282, 11.371, 6.135], [0.454, 8.307, 11.487], [8.766, 8.829, 7.474], [10.603, 10.211, 6.401], [0.022, 2.48, 9.729], [2.051, 11.934, 11.456]], "Te": [[7.213, 0.772, 11.135], [11.515, 12.208, 7.942], [3.137, 12.358, 7.846], [1.813, 10.434, 4.561], [10.516, 1.254, 4.482], [13.484, 2.66, 12.164], [7.059, 13.183, 2.255], [14.328, 5.997, 1.108], [12.504, 1.707, 8.194], [13.259, 12.405, 11.71], [9.861, 4.257, 10.246], [2.273, 9.564, 12.796], [3.622, 7.932, 7.63], [3.946, 7.787, 1.62], [9.113, 4.981, 5.788], [12.445, 8.42, 12.515], [4.869, 11.573, 11.099], [6.076, 1.058, 6.695], [12.349, 5.937, 8.584], [5.195, 6.884, 11.979], [7.161, 12.165, 7.646], [3.885, 11.736, 2.008], [9.361, 11.423, 4.365], [0.371, 9.543, 9.12], [14.017, 1.506, 2.242], [10.664, 5.271, 2.405], [5.898, 4.765, 8.588], [3.911, 1.49, 3.358], [12.628, 8.249, 3.563], [9.044, 7.643, 13.827], [2.099, 13.749, 13.533], [7.413, 8.277, 3.66], [6.885, 10.338, 0.337], [9.722, 7.932, 9.73], [13.605, 4.422, 5.004]]}}, "run_times": ["melt and quench on a learned NEP in LAMMPS, and an anneal on PET-MAD-S 1.6, 6 runs (100 atoms): 882 to 932 s each on 4 vCPUs (AMD EPYC).", "r²SCAN+rVV10 relaxation in VASP, 6 runs (100 atoms): 569 to 894 s each on 16 vCPUs (AMD EPYC, Intel Xeon).", "r²SCAN response to a field in VASP, 3 runs (100 atoms): 2,244 to 3,474 s each on 16 vCPUs (AMD EPYC).", "r²SCAN+rVV10 force constants in VASP, 3 runs (100 atoms): 507 to 655 s each on 16 vCPUs (AMD EPYC).", "r²SCAN+rVV10 elastic constants in VASP, 6 runs (100 atoms): 757 to 1,023 s each on 16 vCPUs (AMD EPYC, Intel Xeon).", "HSE06 levels in VASP, 4 runs (100 atoms): 235 to 334 s each on 16 vCPUs (AMD EPYC, Intel Xeon).", "r²SCAN optical spectrum in VASP, 4 runs (100 atoms): 407 to 571 s each on 16 vCPUs (AMD EPYC, Intel Xeon).", "r²SCAN response to a field in VASP, with no result: 88 s on 16 vCPUs (Intel Xeon)."]}